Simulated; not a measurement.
{"formula": "Y2NBr2Cl", "space_group": "C2/m", "property": "band gap", "method": {"name": "HSE06, without phonons or spin–orbit coupling, but for the values that name the coupling", "program": "dft", "known_error": "In our tests on 150 semiconductors to which it gave 1 to 4 eV, HSE06 missed the measured gap by 0.3 eV on average, and was up to about 1 eV too narrow in ionic ones."}, "notes": ["HSE06's band edges were sought on its k-mesh, at points where the ground state's bands lie at or near their edges, and where its own levels pointed to a narrower gap. So a place that symmetry doesn't fix is usually taken from those bands, and is only rough.", "Coordinates of k are in the reciprocal axes of the conventional cell."], "caution": "The crystal's structure or ground state is in some doubt; see the notes after the results.", "values": {"band_gap_eV": 2.93, "gap_type": "indirect", "valence_top_at": "near k = (0.01, 0.51, −0.5)", "conduction_bottom_at": "zone-boundary point k = (1, 0, 0)", "least_direct_gap_eV": 3.52, "least_direct_gap_at": "Γ", "band_gap_with_spin_orbit_eV": 2.93}, "structure": {"cell": {"a": 15.981, "b": 3.851, "c": 10.578, "beta": 118.97}, "sites": [["Y", "4i", 0.0862, 0, 0.4533], ["Y", "4i", 0.367, 0, 0.2128], ["N", "4i", 0.0733, 0, 0.6551], ["Br", "4i", 0.16, 0, 0.0224], ["Br", "4i", 0.4441, 0, 0.7674], ["Cl", "4i", 0.2811, 0, 0.3931]], "relaxed_in": "r²SCAN+rVV10", "starting_structure": "a calculated one from the Open Quantum Materials Database"}, "ground_state": {"method": "r²SCAN+rVV10", "program": "dft", "energy_above_hull_meV_per_atom": 0, "band_gap_eV": 2.2, "magnetic_order": "none"}, "notes_on_the_results": {"notes": ["Spin–orbit coupling doesn't change the gap in r²SCAN on this structure, and so is taken not to change HSE06's.", "The remaining notes are on the crystal's structure and ground state.", "The crystal's strongest bonds, judged by their lengths, formed layers before its relaxation, and now form a three-dimensional network."]}, "run_times": {"this_property": ["HSE06 single point with band energies (12 atoms, 36 k-points, bands at 5 k-points): 19 s on 16 vCPUs (Intel Xeon).", "r²SCAN single point, 2 runs (12 atoms): 5 s (36 k-points) and 17 s (144 k-points) on 4 vCPUs.", "r²SCAN single point with band energies (12 atoms, 36 k-points, bands at 98 k-points): 7 s on 16 vCPUs (AMD EPYC).", "r²SCAN single point with band energies, 2 runs (12 atoms, 36 k-points): 8 s (bands at 15 k-points) and 16 s (bands at 55 k-points) on 4 vCPUs (AMD EPYC).", "r²SCAN+SOC single point with band energies (12 atoms, 36 k-points, with a search for the band edges over many further k-points): 11 s on 16 vCPUs (AMD EPYC).", "Together these used 13 vCPU-minutes.", "Of these, the runs added for a study of the band edges with spin–orbit coupling (methods run: r²SCAN, r²SCAN+SOC) used 7.9 vCPU-minutes.", "A calculation may also rest on runs that weren't added for it."]}}